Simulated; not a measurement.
{"formula": "ZrMoO4", "space_group": "C2/m", "property": "band gap and magnetic moments under pressure", "method": {"name": "r²SCAN+U (U = 2.7 eV on Mo), from cells of slightly less and more volume with the shape and atoms relaxed, at 0 K", "program": "dft", "known_error": "In our tests of r²SCAN on nine mostly stiff crystals without moments, the gap's dE/d ln V was on average 1.0 eV from the measured one and its dE/dP 7 meV per GPa, though a soft crystal's error per GPa can be many times that, and those tests say nothing of a magnet's slopes."}, "notes": ["The remaining notes are on the crystal's structure and ground state.", "The gap in r²SCAN+U may be too narrow, but a U on Mo or W can also open a gap in a crystal that is really a metal.", "r²SCAN+U can choose the wrong magnetic order, or give one to a crystal that really has none.", "With a U, an order of the d orbitals can distort a crystal far more than it really does."], "caution": "The crystal's structure or ground state is in some doubt; see the notes after the results.", "structure": {"cell": {"a": 6.772, "b": 6.723, "c": 3.236, "beta": 91.34}, "sites": [["Zr", "2a", 0, 0, 0], ["Mo", "2d", 0, 0.5, 0.5], ["O", "4h", 0, 0.1984, 0.5], ["O", "4i", 0.3116, 0, 0.0122]], "relaxed_in": "r²SCAN+U (U = 2.7 eV on Mo)", "starting_structure": "a calculated one from the Alexandria database"}, "values": {"gap_slope_with_pressure_meV_per_GPa": -5.1, "gap_slope_with_log_volume_eV": 1.11, "least_direct_gap_slope_with_log_volume_eV": 1.04, "log_moment_slope_with_log_volume": 0.31, "hydrostatic_bulk_modulus_GPa": 217}, "ground_state": {"method": "r²SCAN+U", "program": "dft", "energy_above_hull_meV_per_atom": 67, "band_gap_eV": 1.5, "magnetic_order": "antiferromagnetic"}, "notes_on_the_results": {"notes": ["With 2% less and more volume (steps of 0.02 in ln V), and the shape and atoms relaxed, in the same magnetic order, the pressure changes by +4.55 and −4.15 GPa, which is a bulk modulus of 217 GPa. Each 1% of volume changes a by 0.43%, b by 0.39% and c by 0.18%, and the angles too.", "The r²SCAN+U gap changes by −22 meV when squeezed and by +22 meV when stretched, so dE/d ln V is 1.11 eV and dE/dP is −5.1 meV per GPa.", "The least direct gap changes by −21 meV when squeezed and by +21 meV when stretched, so its dE/d ln V is 1.04 eV and its dE/dP is −4.8 meV per GPa.", "The integral of the spin density's size, which is 0.35 μB per atom, changes by −0.58% when squeezed and by +0.65% when stretched, so d ln m/d ln V is 0.31.", "The remaining notes are on the crystal's structure and ground state.", "The crystal's relaxation began in space group Cmmm with 6 atoms in the primitive cell, and didn't keep that symmetry.", "A U works against bonds between atoms of Mo or W, and favours moments in their place. In this crystal, atoms of Mo or W have moments, and their polyhedra share edges or faces. Not all such neighbours really bond. But if these do, their moments, their couplings and the gap may be false, and a form with shorter bonds may be more stable. An oxide may also seem much more stable than it is: of 36 with such moments, the U lowered the energy above the hull in 28, and by over 100 meV per atom in 11."]}, "run_times": {"this_property": ["r²SCAN+U relaxation in a fixed cell, 9 runs (12 atoms, 252 k-points, spin-polarised): from 22 s (1 step) to 57 s (4 steps) on 16 vCPUs (AMD EPYC), summing to 6.3 min.", "r²SCAN+U single point with band energies, 3 runs (12 atoms, 252 k-points, bands at 87 k-points, spin-polarised): 18 to 29 s each on 16 vCPUs (AMD EPYC), summing to 69 s.", "Together these used 2.0 vCPU-hours."]}}